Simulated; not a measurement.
{"formula": "C9H7AgN2", "space_group": "P2_1", "property": "effective masses", "method": {"name": "r²SCAN+rVV10 without spin–orbit coupling or phonons, as the bare bands' conductivity masses, averaged over each edge's carriers at 300 K", "program": "The DFT code and BoltzTraP2 26.3.1", "known_error": "We have no test on bands as narrow as its holes', whose masses depend strongly on the functional, and whose real carriers often hop as small polarons, while in our tests the electrons' masses of 12 semiconductors were 8% off HSE06's."}, "notes": ["A carrier's mass is the harmonic mean over directions.", "The distance to the next band is the least at one k-point, among the states within 0.1 eV of the edge.", "A density-of-states mass gives the effective density of states at 300 K, and can lie under the conductivity mass where a band isn't parabolic.", "Values are capped at 50 mₑ. A heavier mass is only rough, and the interpolation's noise can make it far too light.", "Coordinates of k are in the reciprocal axes of the conventional cell.", "The remaining notes are on the crystal's structure and ground state.", "The gap in r²SCAN+rVV10 is typically 20 to 30% too narrow, by our tests."], "structure": {"cell": {"a": 9.782, "b": 6.649, "c": 12.36, "beta": 102.23}, "sites": [["Ag", "2a", 0.0096, -0.0092, 0.3781], ["Ag", "2a", 0.0511, 0.0185, 0.8836], ["C", "2a", 0.013, 0.0152, 0.1258], ["C", "2a", 0.0429, 0.0083, 0.6285], ["C", "2a", 0.1378, 0.543, 0.9105], ["C", "2a", 0.1615, 0.4717, 0.3329], ["C", "2a", 0.1748, 0.4457, 0.445], ["C", "2a", 0.1925, 0.0442, 0.6396], ["C", "2a", 0.2141, 0.6477, 0.8444], ["C", "2a", 0.2097, 0.4721, 0.0135], ["C", "2a", 0.2205, 0.9902, 0.2301], ["C", "2a", 0.2327, 0.9841, 0.1214], ["C", "2a", 0.2621, 0.1852, 0.7159], ["C", "2a", 0.2685, 0.942, 0.5725], ["C", "2a", 0.3563, 0.6834, 0.8811], ["C", "2a", 0.3511, 0.5107, 0.0507], ["C", "2a", 0.4024, 0.2287, 0.7219], ["C", "2a", 0.409, 0.9852, 0.5789], ["C", "2a", 0.4255, 0.6172, 0.9852], ["C", "2a", 0.476, 0.1305, 0.6526], ["N", "2a", 0.0244, 0.5118, 0.2871], ["N", "2a", 0.0454, 0.4695, 0.4689], ["N", "2a", 0.082, 0.01, 0.2323], ["N", "2a", 0.1019, 0.0004, 0.056], ["H", "2a", 0.1612, 0.7026, 0.7637], ["H", "2a", 0.155, 0.3825, 0.0642], ["H", "2a", 0.2049, 0.2647, 0.7689], ["H", "2a", 0.2177, 0.8254, 0.5166], ["H", "2a", 0.2384, 0.4582, 0.2825], ["H", "2a", 0.2657, 0.4117, 0.5086], ["H", "2a", 0.3, 0.9835, 0.3053], ["H", "2a", 0.3243, 0.9696, 0.0865], ["H", "2a", 0.4117, 0.7657, 0.8279], ["H", "2a", 0.4036, 0.4568, 0.1315], ["H", "2a", 0.4538, 0.3408, 0.7803], ["H", "2a", 0.4148, 0.6656, 0.343], ["H", "2a", 0.4667, 0.904, 0.5267], ["H", "2a", 0.4642, 0.1489, -0.0152]], "relaxed_in": "r²SCAN+rVV10", "starting_structure": "a measured one from the Crystallography Open Database"}, "values": {"electron_mass_mₑ": 2.6, "electron_masses_by_direction_mₑ": {"at 2° from a": 1.5, "along b": 3.2, "at 2° from the normal to the ab plane": 6.7}, "electron_density_of_states_mass_mₑ": 2.3, "effective_density_of_conduction_states_at_300_K_per_cm3": 8.5e+19, "conduction_bottom_at": "zone-boundary point k = (0.5, 0, 0)", "distance_to_the_next_conduction_band_eV": 0.09, "hole_mass_mₑ": 13, "hole_masses_by_direction_mₑ": {"along b": 5.4, "at 3° from [101]": 27, "at 17° from [10−1]": "over 50"}, "hole_density_of_states_mass_mₑ": 8.9, "effective_density_of_valence_states_at_300_K_per_cm3": 6.7e+20, "valence_top_at": "near k = (0.29, 0, 0.38)", "distance_to_the_next_valence_band_eV": 0.0}, "ground_state": {"method": "r²SCAN+rVV10", "program": "dft", "energy_above_hull_meV_per_atom": 214, "magnetic_order": "none"}, "notes_on_the_results": {"notes": ["The valence band comes within 0.02 eV of its top at the zone-boundary point k = (0.5, 0, 0) too.", "Holes, whose edge lies at a point near k = (0.29, 0, 0.38): 5.39 mₑ along b, 26.8 at 3° from [101] and 84 at 17° from [10−1], with a harmonic mean of 12.8. Their band comes within 0.02 eV of that edge at the zone-boundary point k = (0.5, 0, 0), where the gap counts as direct. Their density-of-states mass, with all bands and valleys, is 8.91 mₑ. At the edge's own wavevector, the next band lies 0.08 eV lower. Among the states within 0.1 eV of the edge, that vertical distance falls to zero.", "The remaining notes are on the crystal's structure and ground state.", "Its volume ends 9% smaller than in the measured structure from which it began. The calculation leaves out thermal and zero-point expansion."]}, "run_times": {"this_property": ["r²SCAN+rVV10 single point with band energies, 6 runs (76 atoms, 18 k-points): from 13 s (bands at 1 k-point) to 4.4 min (bands at 320 k-points) on 16 vCPUs (AMD EPYC), summing to 11 min.", "BoltzTraP2, band interpolation and Boltzmann transport (76 atoms, 11 bands, 236 irreducible k-points): 3 s on 4 vCPUs (AMD EPYC).", "Together these used 2.9 vCPU-hours."]}}